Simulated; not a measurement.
{"formula": "CuMnO2", "space_group": "C2/m", "property": "relaxed structure and ground state", "method": {"name": "r²SCAN", "program": "ABINIT 10.8.3", "in_general": "The crystal is relaxed with density functional theory in ABINIT, a plane-wave PAW code, using r²SCAN, a meta-GGA functional, with spin. DFT starts from a learned potential's guess (PET-MAD or PET-OMat) where that lies near the starting structure, and from the starting structure too where the guess goes far. A few collinear magnetic orders are tried wherever a moment survives, and the relaxation keeps the starting symmetry unless such an order lowers it. All this is at 0 K, for perfectly ordered crystals, without zero-point energy, spin–orbit coupling, a Hubbard U or long-range dispersion forces. ABINIT's PAW files are the JTH set, which was made with PBE.", "caveats": ["r²SCAN binds monovalent Cu in oxides too weakly against divalent Cu and the metal, by about 0.1 eV for each Cu atom in our test against measurement. So it makes Cu₂O unstable against CuO and Cu, though the real one is stable.", "With this program's PAW files, the formation energies of some oxides, nitrides and fluorides lay 0.04 to 0.07 eV per atom from another program's in tests."]}, "notes": ["r²SCAN binds monovalent Cu in oxides too weakly against divalent Cu and the metal, by about 0.1 eV for each Cu atom in our test against measurement. So it makes Cu₂O unstable against CuO and Cu, though the real one is stable."], "structure": {"cell": {"a": 5.588, "b": 2.88, "c": 5.892, "beta": 104}, "sites": [["Cu", "2a", 0, 0, 0], ["Mn", "2d", 0, 0.5, 0.5], ["O", "4i", 0.0927, 0, 0.3202]], "relaxed_in": "r²SCAN", "starting_structure": "a calculated one from the Materials Project", "before_relaxation": {"space_group": "C2/m", "cell": {"a": 5.575, "b": 2.893, "c": 5.875, "beta": 103.97}, "sites": [["Cu", "2a", 0, 0, 0], ["Mn", "2d", 0, 0.5, 0.5], ["O", "4i", 0.095, 0, 0.32]]}}, "values": {"volume_Å3_per_atom": 11.5, "density_g_per_cm3": 5.43, "formation_energy_eV_per_atom": -1.501, "band_gap_eV": 0.83, "least_direct_gap_eV": 1.05, "magnetic_order": "antiferromagnetic", "net_spin_moment_μB_per_formula_unit": 0.0, "largest_atomic_spin_moment_μB": 3.26}, "notes_on_the_results": {"notes": ["Relaxed CuMnO₂: space group C2/m, 4 atoms in the primitive cell, 11.50 Å³ per atom, 5.43 g/cm³", "Neighbours: Cu has 2 O at 1.83 Å (180° apart) and 2 Cu at 2.88 Å. Mn has 6 O (4 at 1.93 and 2 at 2.27 Å) [MnO₆ octahedron, uneven bonds, angles 83 to 97°]. O has 1 Cu at 1.83 Å and 3 Mn (2 at 1.93 and 1 at 2.27 Å). The shortest Mn–Mn distance is 2.88 Å and Cu–Mn 3.28 Å.", "Formation energy: −1.501 eV per atom, from fcc Cu (space group Fm-3m), antiferromagnetic δ-Mn (space group Im-3m, lower in r²SCAN than its usual form) and O₂ molecules.", "Magnetism: antiferromagnetic, with no net moment. Spins are opposed in all of the Mn–Mn pairs at 2.88 Å and in half at 3.14 Å. The spins form alternating (110) layers, 2.5 Å apart. The moments within atomic spheres, whose radii are about 0.4 of each atom's shortest bond and so grow with it, are Mn ±3.26, O ±0.04 μB.", "This is the lowest state found from nine collinear starts. On the structure relaxed from parallel spins, rougher runs with fewer k-points give the states these energies in meV per Mn, by the share of Mn–Mn pairs that are opposed: all at 2.90 Å, half at 3.15 Å, all at 5.59 Å and all at 5.88 Å, −46; this order (all at 2.90 Å, half at 3.15 Å, all at 5.59 Å and none at 5.88 Å), −45; all at 2.90 Å, half at 3.15 Å, none at 5.59 Å and all at 5.88 Å, −43; all at 2.90 Å, half at 3.15 Å, none at 5.59 Å and none at 5.88 Å, −42; parallel, 0. With each relaxed and with the full k-points, this state lies 48 meV per Mn below parallel spins. The order that is lowest in the list ends 0.4 meV per Mn above this one. The list leaves out further states, from −1.2 up.", "This order strains the crystal by up to 0.4%, which is averaged out in the structure above.", "Band gap (r²SCAN): 0.83 eV, indirect. The least direct gap is 1.05 eV. That is in the zone of the magnetic cell, which is twice as large as the crystal's primitive cell and folds its bands."]}, "run_times": {"this_calculation": ["ABINIT, r²SCAN single point, 17 runs (spin-polarised): from 2.0 min (4 atoms, 120 k-points, light settings) to 40 min (8 atoms, 240 k-points) on 16 vCPUs, summing to 3.2 h.", "The learned potential PET-OMat, finite-difference Hessian to precondition DFT's relaxation, 3 runs: from 8 s (4 atoms) to 10 s (8 atoms) on 4 vCPUs (AMD EPYC), summing to 27 s.", "ABINIT, r²SCAN relaxation, 3 runs (spin-polarised): from 9.0 min (4 atoms, 192 k-points, 3 steps) to 2.1 h (8 atoms, 112 k-points, 2 steps) on 16 vCPUs (AMD EPYC), summing to 3.5 h.", "ABINIT, r²SCAN single point with band energies (8 atoms, 240 k-points, bands at 814 k-points, spin-polarised): 47 min on 16 vCPUs (Intel Xeon).", "Together these used 119 vCPU-hours."]}}